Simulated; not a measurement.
{"material": "amorphous SiO₂/largely crystalline HfO₂ with an oxide layer of 50% Be and 50% P, at 3.6×10¹⁴ cations/cm²", "family": "thinner and thicker dipole layers between amorphous silica and largely crystalline hafnia", "design": {"dopant": "P", "codopant": "Be", "share": 50, "cations": 4}, "added_cations_1e14_per_cm2": {"Be": 1.81, "P": 1.81}, "method": "Learned potentials made this structure. NEP89 quenched the two films, and PET-MAD relaxed them, and then, with every mass set to 25 u, melted the middle of the stack at 5000 K, held it at 3200 K for 4.5 ps, cooled it to 1400 K in 9 ps and then to 100 K, and relaxed it. r²SCAN at 500 eV (PAW, Γ point, dipole correction) then relaxed it for up to 12 steps, towards 0.12 eV/Å. Atoms tagged 0 stayed where the potentials put them, and those tagged 2 moved as one body. The undoped stacks' and crystalline oxides' values were calculated beforehand in the DFT code, with the same PAW files. A threshold shift is the vacuum step of a blank, which is the same stack with a layer of HfO₂, less this stack's. In trials with P alone, at eight cations a cell, no chain of bonds joined the silica to the hafnia in 3 of 16 cells. The shift of such a cell is that of two separate faces with the oxide between them, and not of a bonded gate stack. The blank's layer has as many cations as this one. What HSE06 adds to the blank is taken from a blank with eight. No cell was tested for whether bonds still join the silica to the hafnia.", "check_against_measurements": "At this dose the method failed its check. With La, Al and Y, mean shifts from the blank were 0.165 V off, where predicting no shift gives 0.166, though the three came out in the measured order. From the stack with no layer, which wasn't the check's zero, they were 0.05 V off. The measured values were interpolated or scaled from other doses, and the other elements and quantities are unchecked at this one. No measured shift was compared for Be. No measured shift was compared for P.", "limits": "There is no silicon channel, gate metal or fixed charge, and the layer was put at the interface by hand. The potentials have no explicit long-range electrostatics. PET-MAD's energies favour large dipoles more than r²SCAN's do, so it probably exaggerates differences between layers. The slab's free faces can set its gap. The melt's height is fixed by an assumed volume for each oxide, which the added thickness mostly repeats.", "note": "This is one small glass. Its step scatters from glass to glass by 0.6 to 1.2 V, depending on the layer, so only the mean of many is a prediction. A state's shares are as the DFT code divides it among the atoms, and another division would give other shares.", "zero_of_the_shifts": "The blank only adds HfO₂ to HfO₂, which should shift nothing, yet its vacuum step lies 0.21 ± 0.05 V from that of the stack with no layer, for an unknown cause. So the zero of these shifts is unsure by about that much, and those from the blank were mostly more negative than the measured ones. This layer's mean shift is negative from the blank and positive from the stack with no layer, so the calculation doesn't show which way it moves a threshold.", "threshold_shift_of_all_cells_V": {"mean": -0.17, "standard_error": 0.089, "cells": 127, "mean_from_the_stack_with_no_layer": 0.041}, "r2SCAN": {"vacuum_step_hafnia_less_silica_eV": 0.669, "slab_gap_eV": 3.448, "highest_filled_state_shares": {"O": 0.95, "Si": 0.0, "Hf": 0.05, "Be": 0.0, "P": 0.0}, "lowest_empty_state_shares": {"O": 0.68, "Si": 0.3, "Hf": 0.0, "Be": 0.01, "P": 0.0}, "threshold_shift_V": -1.998, "largest_force_left_eV_per_angstrom": 0.067, "dopants": {"Be": {"effective_coordination_number": 2.58, "oxygen_bond_angstrom": 1.521, "share_of_its_oxygens_on_Si": 0.2, "share_of_its_oxygens_on_Hf": 0.6}, "P": {"effective_coordination_number": 3.96, "oxygen_bond_angstrom": 1.536, "share_of_its_oxygens_on_Si": 0.25, "share_of_its_oxygens_on_Hf": 0.62}}, "Si_O_Si_bridges": 45, "oxygens_on_one_Si": 6, "O_O_bonds": 0}, "structure_from_the_learned_potentials": {"cell_angstrom": [10.5, 10.5, 28.0], "elements": "O Si O O Si O O O Si O O O Si Si O O Si O O Si Si Si O O O O O O O Si Si O O Si O Si Si O Si O O O O O O O Si O O Si O Si O Si O Si O O O Si O O O Si O O Si Si O O O O O O Hf O O Hf O Hf O Hf O O Hf O O O O O O Hf O O Hf Hf O O Hf O Hf O O O O O O Hf Hf Hf O Hf O Hf Hf O Hf O O O O Hf O O O Hf Hf O O Hf O O O Hf O O Hf O O O Hf O O O Be O P O O Be P O O O O", "tags": "11101001111001111000000001101101110011010000100011111010011010010000101122212222121121212211212111112211211111222112112211221221122212111222122111111111111", "positions_angstrom": [[0.533, 3.422, 15.759], [8.817, 0.679, 13.944], [5.969, 6.095, 9.424], [5.727, 4.44, 7.456], [4.984, 8.938, 11.449], [9.86, 3.636, 6.056], [4.069, 10.345, 7.795], [7.487, 7.726, 10.503], [0.613, 1.946, 12.068], [6.82, 3.828, 9.783], [5.738, 8.278, 12.734], [3.89, 1.062, 5.452], [5.192, 7.603, 6.24], [6.015, 1.143, 10.931], [0.942, 4.801, 10.058], [3.245, 5.779, 9.285], [1.647, 6.079, 9.372], [2.062, 2.992, 5.805], [9.553, 6.292, 6.214], [6.739, 4.906, 8.614], [4.602, 10.347, 6.25], [10.162, 10.208, 6.682], [0.714, 2.523, 7.992], [4.682, 3.587, 5.368], [3.867, 2.398, 7.711], [8.8, 6.444, 16.726], [2.097, 1.36, 12.417], [0.279, 1.008, 5.885], [8.838, 2.221, 9.083], [8.469, 8.556, 9.571], [3.622, 2.554, 6.091], [1.423, 7.424, 10.255], [4.768, 1.607, 11.887], [6.955, 8.654, 13.789], [6.201, 0.14, 6.417], [4.479, 6.776, 9.084], [0.215, 7.725, 11.302], [0.419, 1.581, 10.492], [4.22, 1.172, 8.737], [3.151, 1.005, 9.956], [7.399, 4.626, 5.48], [4.439, 8.884, 5.542], [8.222, 4.952, 7.927], [5.248, 6.187, 5.446], [5.664, 1.452, 9.37], [1.017, 6.368, 7.922], [5.783, 4.693, 5.864], [9.318, 7.638, 8.55], [10.073, 6.256, 11.646], [10.439, 4.689, 11.343], [3.642, 9.75, 11.901], [3.355, 0.825, 11.571], [9.919, 1.214, 12.864], [8.778, 4.847, 6.381], [6.087, 10.033, 10.981], [7.301, 9.563, 6.92], [8.658, 9.953, 6.141], [0.637, 3.567, 12.31], [2.815, 7.773, 14.312], [10.303, 7.266, 7.306], [7.416, 1.842, 11.287], [10.142, 0.188, 8.236], [4.367, 7.405, 7.611], [8.068, 2.948, 10.29], [7.586, 9.566, 8.522], [0.325, 8.695, 6.652], [10.347, 1.604, 9.004], [0.586, 2.57, 6.377], [9.033, 3.994, 11.007], [6.732, 8.081, 6.517], [9.7, 8.86, 10.699], [4.534, 7.883, 10.297], [8.715, 9.439, 20.617], [5.215, 6.716, 20.817], [1.716, 8.191, 22.202], [6.22, 9.188, 15.118], [3.457, 1.795, 22.626], [10.462, 0.354, 21.096], [5.208, 4.187, 20.62], [10.462, 5.603, 21.103], [8.993, 5.158, 13.849], [5.218, 8.19, 22.207], [3.525, 7.964, 17.749], [10.489, 3.125, 18.507], [6.963, 0.352, 21.104], [10.454, 6.155, 19.077], [6.961, 1.792, 22.631], [1.326, 5.637, 17.062], [10.465, 9.486, 22.57], [1.713, 6.716, 20.814], [7.008, 5.61, 12.231], [9.87, 2.274, 16.868], [1.712, 1.467, 20.81], [6.586, 8.077, 17.751], [8.709, 2.939, 22.207], [1.827, 7.038, 18.48], [4.92, 10.02, 16.897], [2.502, 9.83, 16.035], [7.166, 10.11, 16.998], [3.177, 2.921, 17.738], [1.71, 2.938, 22.204], [6.968, 9.486, 22.58], [1.027, 0.969, 17.286], [9.68, 0.49, 15.338], [3.465, 7.046, 22.626], [3.082, 5.521, 19.03], [3.583, 0.136, 18.946], [3.267, 0.86, 17.154], [8.893, 7.377, 18.524], [1.711, 4.061, 18.416], [10.462, 1.792, 22.627], [3.463, 5.603, 21.101], [8.714, 6.717, 20.816], [4.18, 8.399, 15.755], [0.414, 9.7, 16.521], [8.712, 1.469, 20.814], [6.68, 5.987, 16.948], [8.587, 3.861, 16.261], [3.467, 9.489, 22.578], [10.466, 7.044, 22.631], [0.544, 8.503, 18.112], [10.176, 5.183, 15.637], [5.22, 9.437, 20.621], [5.213, 1.465, 20.817], [4.94, 2.04, 16.24], [8.716, 8.19, 22.204], [6.962, 5.602, 21.105], [7.815, 1.541, 16.951], [0.433, 8.265, 15.092], [3.462, 0.353, 21.1], [6.953, 4.235, 22.581], [1.719, 9.438, 20.617], [8.899, 9.225, 17.276], [5.209, 2.94, 22.206], [7.319, 6.028, 18.877], [6.644, 10.422, 18.867], [5.027, 9.04, 18.696], [8.704, 4.189, 20.623], [6.967, 7.042, 22.632], [1.71, 4.187, 20.62], [6.857, 2.874, 15.739], [10.455, 4.234, 22.577], [3.458, 4.238, 22.578], [5.127, 6.734, 15.955], [4.611, 3.256, 17.168], [0.97, 6.063, 14.186], [7.566, 5.646, 13.662], [5.836, 4.177, 17.142], [7.608, 7.172, 14.09], [6.894, 6.478, 10.975], [1.322, 7.537, 14.087], [0.932, 8.185, 12.7], [7.619, 1.731, 14.242], [8.134, 9.735, 13.446], [6.681, 4.864, 14.651]]}, "structure_after_r2SCAN": {"cell_angstrom": [10.5, 10.5, 28.0], "elements": "O Si O O Si O O O Si O O O Si Si O O Si O O Si Si Si O O O O O O O Si Si O O Si O Si Si O Si O O O O O O O Si O O Si O Si O Si O Si O O O Si O O O Si O O Si Si O O O O O O Hf O O Hf O Hf O Hf O O Hf O O O O O O Hf O O Hf Hf O O Hf O Hf O O O O O O Hf Hf Hf O Hf O Hf Hf O Hf O O O O Hf O O O Hf Hf O O Hf O O O Hf O O Hf O O O Hf O O O Be O P O O Be P O O O O", "tags": "11101001111001111000000001101101110011010000100011111010011010010000101122212222121121212211212111112211211111222112112211221221122212111222122111111111111", "positions_angstrom": [[0.327, 3.569, 15.726], [8.668, 0.84, 13.894], [5.969, 6.108, 9.4], [5.727, 4.44, 7.456], [4.912, 8.974, 11.425], [9.86, 3.636, 6.056], [4.069, 10.345, 7.795], [7.464, 7.762, 10.474], [0.57, 1.991, 12.071], [6.814, 3.834, 9.78], [5.653, 8.35, 12.714], [3.89, 1.062, 5.452], [5.192, 7.603, 6.24], [5.979, 1.161, 10.92], [0.93, 4.818, 10.06], [3.237, 5.788, 9.282], [1.638, 6.095, 9.384], [2.062, 2.992, 5.805], [9.553, 6.292, 6.214], [6.739, 4.906, 8.614], [4.602, 10.347, 6.25], [10.162, 10.208, 6.682], [0.714, 2.523, 7.992], [4.682, 3.587, 5.368], [3.867, 2.398, 7.711], [8.566, 6.615, 16.69], [2.056, 1.399, 12.41], [0.279, 1.008, 5.885], [8.831, 2.216, 9.075], [8.466, 8.57, 9.561], [3.622, 2.554, 6.091], [1.407, 7.445, 10.255], [4.733, 1.625, 11.872], [6.837, 8.787, 13.784], [6.201, 0.14, 6.417], [4.479, 6.776, 9.084], [0.174, 7.758, 11.277], [0.414, 1.607, 10.488], [4.22, 1.172, 8.737], [3.132, 1.038, 9.935], [7.399, 4.626, 5.48], [4.439, 8.884, 5.542], [8.222, 4.952, 7.927], [5.248, 6.187, 5.446], [5.657, 1.49, 9.354], [1.017, 6.368, 7.922], [5.783, 4.693, 5.864], [9.318, 7.638, 8.55], [10.023, 6.288, 11.59], [10.411, 4.72, 11.338], [3.564, 9.779, 11.852], [3.307, 0.862, 11.557], [9.835, 1.296, 12.825], [8.778, 4.847, 6.381], [6.007, 10.053, 10.912], [7.301, 9.563, 6.92], [8.658, 9.953, 6.141], [0.615, 3.612, 12.309], [2.65, 7.871, 14.293], [10.303, 7.266, 7.306], [7.391, 1.838, 11.266], [10.142, 0.188, 8.236], [4.367, 7.405, 7.611], [8.059, 2.946, 10.286], [7.586, 9.566, 8.522], [0.325, 8.695, 6.652], [10.347, 1.604, 9.004], [0.586, 2.57, 6.377], [9.021, 3.995, 10.991], [6.732, 8.081, 6.517], [9.685, 8.908, 10.659], [4.516, 7.879, 10.289], [8.43, 9.568, 20.57], [4.93, 6.845, 20.77], [1.431, 8.319, 22.155], [6.07, 9.315, 15.088], [3.172, 1.923, 22.579], [10.177, 0.482, 21.049], [4.923, 4.315, 20.573], [10.177, 5.731, 21.056], [8.86, 5.264, 13.811], [4.932, 8.318, 22.16], [3.28, 8.1, 17.711], [10.287, 3.279, 18.464], [6.678, 0.481, 21.056], [10.174, 6.351, 19.042], [6.676, 1.92, 22.584], [1.063, 5.787, 17.059], [10.18, 9.614, 22.522], [1.428, 6.844, 20.768], [6.903, 5.702, 12.205], [9.668, 2.429, 16.841], [1.427, 1.595, 20.763], [6.38, 8.236, 17.747], [8.424, 3.067, 22.16], [1.549, 7.198, 18.498], [4.705, 10.149, 16.849], [2.291, 9.98, 15.96], [6.937, 10.272, 16.985], [2.987, 3.062, 17.641], [1.424, 3.066, 22.157], [6.683, 9.614, 22.533], [0.82, 1.116, 17.23], [9.497, 0.631, 15.288], [3.18, 7.175, 22.579], [2.822, 5.668, 18.981], [3.324, 0.269, 18.884], [3.057, 0.999, 17.091], [8.618, 7.551, 18.503], [1.526, 4.19, 18.368], [10.176, 1.92, 22.58], [3.178, 5.731, 21.054], [8.429, 6.845, 20.768], [3.973, 8.528, 15.743], [0.213, 9.85, 16.467], [8.427, 1.598, 20.767], [6.472, 6.118, 16.918], [8.39, 4.027, 16.249], [3.182, 9.617, 22.531], [10.181, 7.172, 22.584], [0.326, 8.667, 18.038], [9.988, 5.339, 15.653], [4.935, 9.565, 20.574], [4.928, 1.594, 20.77], [4.774, 2.156, 16.142], [8.431, 8.318, 22.157], [6.677, 5.73, 21.058], [7.612, 1.69, 16.879], [0.251, 8.366, 15.057], [3.177, 0.481, 21.053], [6.668, 4.363, 22.534], [1.434, 9.566, 20.57], [8.677, 9.408, 17.254], [4.924, 3.069, 22.159], [7.059, 6.162, 18.833], [6.377, 10.598, 18.834], [4.782, 9.182, 18.659], [8.418, 4.317, 20.576], [6.682, 7.171, 22.585], [1.424, 4.316, 20.574], [6.676, 3.026, 15.689], [10.17, 4.363, 22.53], [3.173, 4.366, 22.531], [4.927, 6.88, 15.926], [4.415, 3.367, 17.058], [0.81, 6.16, 14.162], [7.451, 5.785, 13.641], [5.621, 4.308, 17.051], [7.541, 7.32, 14.028], [6.819, 6.557, 10.968], [1.162, 7.63, 14.081], [0.818, 8.268, 12.674], [7.51, 1.939, 14.148], [7.968, 9.904, 13.39], [6.527, 5.052, 14.621]]}, "run_times": ["melt and quench of 2 cells with the learned potential PET-MAD, 64 runs (155 atoms): 3,953 to 5,178 s each on 4 vCPUs (AMD EPYC).", "r²SCAN relaxation, 128 runs (155 atoms): 99 to 904 s each on 16 vCPUs (AMD EPYC, Intel Xeon).", "HSE06 single point, 3 runs (155 atoms): 358 to 512 s each on 16 vCPUs (AMD EPYC)."]}